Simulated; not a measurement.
{"formula": "BaRh2F12", "space_group": "P-1", "property": "one free layer's structure and bands, and the energy to peel it off the crystal", "method": {"name": "r²SCAN+rVV10, with HSE06 for the gap that is marked so", "program": "dft", "known_error": "Layers with moments or a Hubbard U are all but untested against measurement, and in our tests of r²SCAN+rVV10 on others its exfoliation energies lay within the wide scatter of measurements for three crystals and 35% under the one measurement for a fourth, the gaps of 11 monolayers were on average a fifth narrower than tunnelling spectra give on a substrate (which itself narrows them), and the ionisation energies of three dichalcogenides were within 0.15 eV of the usual values on a substrate, so that with the narrow gaps their affinities came out 0.4 to 0.6 eV too large, while wide-gap BN's ionisation energy was 1.5 eV too small. Those tests were all without HSE06."}, "notes": ["Here k is in the reciprocal vectors of the layer's cell.", "The layer's values leave out spin–orbit coupling.", "The free layer keeps the order of spins that it has within the crystal, and no other was tried.", "The shortest contact between the crystal's layers is F–F.", "The layer was relaxed with about 14 Å of vacuum between its images, keeping its symmetry, and wasn't tested for distortions or unstable vibrations. Its cell is converged to about 0.3% by its stress, with any steps made between relaxations in fixed cells.", "The space group and the ground state are the bulk crystal's, as are the sizes of the errors in the later notes, though their warnings about the method hold for the layer too.", "The remaining notes are on the crystal's structure and ground state.", "Without a U, the gap in r²SCAN+rVV10 of a compound with moments on an open d shell can be several times too narrow.", "r²SCAN+rVV10 can choose the wrong magnetic order, or give one to a crystal that really has none."], "caution": "Some of these results are doubtful; see the notes after them.", "structure": {"free_layer": {"layer_group_in_its_standard_setting": "p-1", "cell": {"a": 4.838, "b": 4.9, "gamma": 97.4}, "columns": ["element", "x", "y", "height_Å", "moment_within_its_sphere_μB"], "atoms": [["Ba", 0.5, 0.0, 0.0, 0.0], ["Rh", 0.0794, 0.5754, -2.362, 0.95], ["Rh", 0.9206, 0.4246, 2.362, -0.95], ["F", 0.9273, 0.7154, -3.808, 0.24], ["F", 0.1989, 0.2858, -3.269, 0.15], ["F", 0.4237, 0.7943, -2.616, 0.08], ["F", 0.746, 0.3485, -1.928, 0.09], ["F", 0.9781, 0.8698, -1.261, 0.05], ["F", 0.2423, 0.4547, -0.78, 0.08], ["F", 0.7577, 0.5453, 0.78, -0.08], ["F", 0.0219, 0.1302, 1.261, -0.05], ["F", 0.254, 0.6515, 1.928, -0.09], ["F", 0.5763, 0.2057, 2.616, -0.08], ["F", 0.8011, 0.7142, 3.269, -0.15], ["F", 0.0727, 0.2846, 3.808, -0.24]], "relaxed_in": "r²SCAN+rVV10"}, "bulk_crystal": {"cell": {"a": 4.837, "b": 4.894, "c": 8.733, "alpha": 92.15, "beta": 101.95, "gamma": 97.28}, "sites": [["Ba", "1a", 0, 0, 0], ["Rh", "2i", 0.3125, 0.3946, 0.7238], ["F", "2i", 0.0444, 0.8254, 0.3061], ["F", "2i", 0.1541, 0.6783, 0.6216], ["F", "2i", 0.2242, 0.5344, 0.9108], ["F", "2i", 0.3326, 0.3762, 0.225], ["F", "2i", 0.3949, 0.2375, 0.5521], ["F", "2i", 0.4629, 0.1116, 0.8507]], "relaxed_in": "r²SCAN+rVV10", "starting_structure": "a calculated one from the Open Quantum Materials Database"}}, "values": {"exfoliation_energy_meV_per_Å2": 17.6, "exfoliation_energy_meV_per_atom": 28, "layer_band_gap_eV": 0.37, "layer_gap_is_direct": null, "layer_least_direct_gap_eV": 0.39, "layer_least_direct_gap_at": "a point near k = (0.07, 0.31)", "layer_band_gap_hse06_eV": 2.1, "layer_ionisation_energy_eV": 8.86, "layer_electron_affinity_eV": 8.49, "layer_magnetic_order": "antiferromagnetic", "layer_thickness_between_outermost_nuclei_Å": 7.62, "layer_strain_when_freed_percent": {"least": -0.1, "greatest": 0.2}, "layer_spacing_in_the_crystal_Å": 8.53, "shortest_contact_between_layers_Å": 2.74}, "ground_state": {"method": "r²SCAN+rVV10", "program": "dft", "energy_above_hull_meV_per_atom": 0, "magnetic_order": "antiferromagnetic", "kind_of_order_is_decided_in_this_method": false}, "notes_on_the_results": {"notes": ["The layer's gap comes out indirect, with its valence top at a point near k = (0.12, 0.25) and its conduction bottom at k = (0.5, 0), but by under 0.1 eV, too little for the method to settle.", "In HSE06, by the DFT code, at the same positions and without spin–orbit coupling, the layer's gap is 2.10 eV. The crystal's gap in HSE06 is 2.02 eV.", "The remaining notes are on the crystal's structure and ground state.", "The crystal's relaxation began in space group P1 with 15 atoms in the primitive cell, and ended within 0.03 Å of the higher symmetry of space group P-1.", "The magnetic order is undecided, since the lowest states are too close to rank with confidence.", "The ground state leaves out spin–orbit coupling, which is strong on Rh, and can change or remove the moments, and with them the order and any gap."]}, "run_times": {"this_property": ["r²SCAN+rVV10 single point, 5 runs (spin-polarised): from 16 s (15 atoms, 49 k-points, cell with vacuum) to 97 s (30 atoms, 147 k-points) on 16 vCPUs (AMD EPYC), summing to 5.2 min.", "r²SCAN+rVV10 relaxation in a fixed cell, 5 runs (15 atoms, 49 k-points, spin-polarised, cell with vacuum): from 32 s (4 steps) to 52 s (6 steps) on 16 vCPUs (AMD EPYC), summing to 3.2 min.", "r²SCAN+rVV10 single point with band energies, 2 runs (15 atoms, 49 k-points, spin-polarised, cell with vacuum): 57 s (bands at 67 k-points) and 92 s (bands at 126 k-points) on 16 vCPUs (AMD EPYC).", "HSE06 single point with band energies, 2 runs (bands at 4 k-points, spin-polarised): 94 s (15 atoms, 25 k-points, cell with vacuum) and 1.9 min (30 atoms, 30 k-points) on 32 vCPUs.", "Together these used 4.7 vCPU-hours."]}}